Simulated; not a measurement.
{"formula": "Ca3Sn2O7", "space_group": "Cmc2_1", "property": "piezoelectric response", "method": {"name": "r²SCAN, from the Berry phases and stresses of strained cells, the Born charges and the vibrations at Γ, at 0 K", "program": "dft", "known_error": "In our tests of r²SCAN on three crystals like wurtzite, d₃₃ was 2 to 20% from the measured one, and a soft crystal's coefficients, or those whose electrons' and atoms' parts largely cancel, can be much further off."}, "notes": ["The coefficients are the independent ones of one domain, in Voigt's notation, with x along a and y in the plane of a and b. e is for a held strain, and d for a free crystal.", "The values leave out spin–orbit coupling.", "The remaining notes are on the crystal's structure and ground state.", "The gap in r²SCAN is typically 20 to 30% too narrow, by our tests."], "caution": "The crystal's structure or ground state is in some doubt; see the notes after the results.", "structure": {"cell": {"a": 19.661, "b": 5.561, "c": 5.72}, "sites": [["Ca", "4a", 0, 0.2362, 0], ["Ca", "8b", 0.1916, 0.2416, 0.1119], ["Sn", "8b", 0.1003, 0.2512, 0.555], ["O", "4a", 0, 0.3542, 0.5934], ["O", "8b", 0.0783, 0.0521, 0.255], ["O", "8b", 0.1212, 0.4483, 0.8524], ["O", "8b", 0.2003, 0.16, 0.5185]], "relaxed_in": "r²SCAN", "starting_structure": "a calculated one from the Materials Project"}, "values": {"largest_longitudinal_e_C_per_m2": 0.42, "largest_longitudinal_d_pC_per_N": 3.1, "largest_shear_d_pC_per_N": 4.0, "size_of_hydrostatic_d_pC_per_N": 0.1, "largest_longitudinal_g_mV_m_per_N": 25.2, "largest_thickness_coupling_k2_percent": 0.6, "largest_shear_thickness_coupling_k2_percent": 0.9, "largest_clamped_film_e31f_C_per_m2": 0.43, "largest_harvesting_figure_GPa": 1.5, "e_C_per_m2": {"e15": -0.08, "e24": 0.06, "e31": -0.25, "e32": -0.17, "e33": 0.42}, "d_pC_per_N": {"d15": -1.1, "d24": 0.8, "d31": -1.8, "d32": -1.4, "d33": 3.1}, "elastic_constants_GPa": {"C11": 241, "C12": 103, "C13": 106, "C22": 218, "C23": 105, "C33": 242, "C44": 74.9, "C55": 76.5, "C66": 76.0}}, "ground_state": {"method": "r²SCAN", "program": "dft", "energy_above_hull_meV_per_atom": 25, "magnetic_order": "none"}, "notes_on_the_results": {"notes": ["The longitudinal e is largest in size along c, at +0.42 C/m². Of that, −0.06 comes from the electrons with the atoms held, and +0.48 from the atoms' shifts, which follow the vibration at 293 cm⁻¹ (56% Ca and 43% O, by kinetic energy).", "A plate's most nearly longitudinal thickness vibration has a coupling k² of up to 0.6%, with the plate's normal along c. Along it, the static permittivity with the cell held is 13.7, and the stiffness against stretching is 242 GPa. A shear thickness vibration's k² is up to 0.9%, with the normal along (x, y, z) = (0.55, 0.00, 0.83). Its motion is along (x, y, z) = (0.83, 0.00, −0.56), with an e of 0.28 C/m² in size and a stiffness at zero field of 69.2 GPa. The static permittivity along that normal is 13.6.", "In a film that its substrate holds in the plane, the transverse coefficient e₃₁,f, which is the charge on its faces for a stretch in the plane, is up to 0.43 C/m² in size, with the film's normal along c. With that normal, e₃₁,f is −0.43 C/m² for a stretch along (x, y, z) = (1.00, 0.00, 0.00), against −0.35 for one across that. Of the −0.43, +0.07 comes from the electrons with the atoms held, and −0.50 from the atoms' shifts, to which the vibration at 293 cm⁻¹ (56% Ca and 43% O, by kinetic energy) gives −0.61. The harvesting figure e₃₁,f²/ε is up to 1.5 GPa, with the normal along c, where the film's relative permittivity is 13.8.", "In size, the largest longitudinal d is 3.1 pC/N, along c. The largest voltage coefficient g of a plate with electrodes on its faces, which is d over the free crystal's permittivity, both along its normal, is 25.2 mV m/N, along c. The largest shear coefficient of any cut is 4.0 pC/N in size, with the field along (x, y, z) = (0.55, 0.00, 0.83), and the shear in a plane that contains the field. The hydrostatic coefficient, which is the polarisation that an equal pressure on all sides gives, is 0.1 pC/N in size. For a field along the polar axis, in whichever sense gives the larger result, the least of the three principal strain coefficients is −1.8 pC/N.", "The remaining notes are on the crystal's structure and ground state.", "Learned potentials relaxed some other structures of this formula and put them higher, and DFT didn't calculate them, so one may still be lower."]}, "run_times": {"this_property": ["r²SCAN DFPT Γ-point phonons, permittivity and Born charges with their ground state (24 atoms, 36 k-points, further k-points of its own for the field's response): 83 s on 16 vCPUs (AMD EPYC).", "r²SCAN single point with Berry-phase polarisation (24 atoms, 5×5×5 k-mesh): 1.8 min on 4 vCPUs (AMD EPYC).", "r²SCAN single point with Berry-phase polarisation, 6 runs (24 atoms, 5×5×5 k-mesh): 50 s to 2.1 min each on 16 vCPUs (AMD EPYC), summing to 6.8 min.", "Together these used 2.3 vCPU-hours."]}}